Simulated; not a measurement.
{"formula": "Ba2MgAs2", "space_group": "Cmc2_1", "property": "point defect", "of": {"defect": "K on Ba's site", "site": ["Ba", "4a", 0, 0.2037, 0.3275]}, "method": {"name": "HSE06 supercell at one k-point, with the atoms held where r²SCAN+rVV10 left them after a search in PBEsol, and corrected for its size", "program": "VASP 6.6.1, with our DFT code for the band gap and the permittivities, and pydefect 0.10.1 for the correction"}, "notes": ["Charges from +1 to −1 were calculated, in a supercell of 50 atoms whose images lie 12.1 Å apart. There, at one mean-value k-point, away from Γ, VASP relaxed eleven defect structures with PBEsol, and then, with r²SCAN+rVV10, the best at each charge that the defect held. A relaxation stops, often at its first step in the second functional, once it is predicted to gain under 4 meV more in the first or 8 meV in the second, and that gain is counted. One that runs out of steps may have up to 50 meV left. The size correction (after Kumagai and Oba) uses a static permittivity of 15.2 to 15.7 by axis. Of two sites it is on the one that is lowest at a charge of −1, by 0.03 eV in PBEsol. Its other charges were started only there, and on another site its levels may differ.", "Only the nearest neighbours are listed, so longer bonds may be left out.", "A shallow level's depth isn't the hybrid's own, since the model takes its mass and permittivity from the study in r²SCAN.", "The remaining notes are on the crystal's structure and ground state.", "The gap in r²SCAN+rVV10 is typically 20 to 30% too narrow, by our tests."], "caution": "Some of these results are doubtful; see the notes after them.", "structure": {"cell": {"a": 4.58, "b": 17.3, "c": 8.138}, "sites": [["Ba", "4a", 0, 0.0422, 0], ["Ba", "4a", 0, 0.2037, 0.3275], ["Mg", "4a", 0, 0.4072, 0.1411], ["As", "4a", 0, 0.168, 0.7135], ["As", "4a", 0, 0.4437, 0.8031]], "relaxed_in": "r²SCAN+rVV10", "starting_structure": "a calculated one from the Open Quantum Materials Database"}, "values": {"host_band_gap_eV": 1.46, "stable_charges": [0, -1], "transition_levels": [{"charges": "0/-1", "above_valence_band_eV": 0.03, "below_conduction_band_eV": 1.43, "kind": "shallow acceptor"}]}, "ground_state": {"method": "r²SCAN+rVV10", "program": "our DFT code", "energy_above_hull_meV_per_atom": 0, "magnetic_order": "none"}, "notes_on_the_results": {"notes": ["VASP then ran HSE06 on two of the defect's structures and on the perfect cell, with the atoms held. Those are the states that were stable in r²SCAN or might become so, and the hybrid hasn't tested any other charge. The valence-band top is the perfect cell's highest level, moved by r²SCAN's step from its k-point to the true top, and the gap of 1.5 eV is HSE06's by our DFT code.", "As the Fermi level rises through the gap, the defect's charge goes from 0 to −1. (0/−1) is shallow: no deeper state of its hole was found, and a hydrogen-like model with a calculated band mass of 0.52 free-electron masses binds it by roughly 0.03 eV. No positive state was found to be stable in the gap.", "Counting from the valence-band top, the study from r²SCAN+rVV10's energies, in the same gap, has (0/−1) shallow, about 0.03 eV from the valence-band top by a hydrogen-like model.", "At a charge of −1, it has 5 As at 3.26 to 3.56 Å, 3 Mg at 3.75 to 3.93 Å and 1 Ba at 3.82 Å, where Ba had 5 As at 3.20 to 3.43 Å, 3 Mg at 3.83 to 3.93 Å and 1 Ba at 3.86 Å.", "In HSE06 some of the charge is in a band at a charge of 0, so that state is left out.", "These further numbers aren't settled. A state at a charge of 0 isn't counted, since some of the charge is in a band. If it is counted, then by HSE06's own states, at 0 and −1, (0/−1) lies 0.03 eV above the valence-band top. The energy of so spread a hole depends on the cell. At its one k-point, the perfect crystal's highest filled level lies 0.19 eV below the valence-band top, and the hole gains up to 0.08 eV by exchange with itself.", "Another form of this crystal is 2 meV per atom lower, so this one may be unstable to a distortion that this supercell can't hold."], "on_the_method": {"known_error": "Only two deep acceptors' levels were checked, which were 0.06 and 0.13 eV deeper than measured."}}, "run_times": {"this_property": ["Our DFT code, r²SCAN single point, 2 runs (10 atoms): 12 s (36 k-points) and 25 s (144 k-points) on 4 vCPUs (AMD EPYC).", "Our DFT code, r²SCAN single point with band energies, 2 runs (10 atoms, 36 k-points): 18 s (bands at 17 k-points) and 36 s (bands at 62 k-points) on 4 vCPUs (AMD EPYC).", "Our DFT code, HSE06 single point with band energies (10 atoms, 48 k-points, bands at 2 k-points): 2.8 min on 16 vCPUs (AMD EPYC).", "Our DFT code, r²SCAN single point with band energies (10 atoms, 80 k-points, bands at 4 k-points): 18 s on 4 vCPUs (AMD EPYC).", "Our DFT code, r²SCAN DFPT Γ-point phonons, permittivity and Born charges with their ground state (10 atoms, 80 k-points, further k-points of its own for the field's response): 79 s on 16 vCPUs (AMD EPYC).", "pydefect, finite-size charge corrections, 13 runs: 2 to 3 s each on 4 vCPUs, summing to 28 s.", "Its runs, timed or not, include those on the perfect crystal, and the semilocal search for the defect's structures."]}}